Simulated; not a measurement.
{"material": "amorphous Mg₀.₆Si₀.₄O₁.₀₂N₀.₂₅ on 4H-SiC", "family": "amorphous insulators on GaN and silicon carbide", "design": {"channel": "4H-SiC", "host": "Mg", "guest": "Si", "share": 0.4, "nitrogen": 0.2}, "what": "one periodic stack of amorphous Mg₀.₆Si₀.₄O₁.₀₂N₀.₂₅ and 4H-SiC(0001), with two interfaces", "formula": "Mg32C120H24N16O62Si141", "method": "Quenched from the melt with the learned potential PET-MAD, and partly relaxed in r²SCAN with the channel's inner planes held. The barriers use this stack's line-up, HSE06 edges for the channel, and dielectric-dependent PBE0 edges for the vibrating glass. The channel is two mirrored halves, whose backs are capped with hydrogen and face each other across a gap.", "check_against_measurements": {"summary": "Barriers for holes were compared with 18 photoemission values from three groups, mostly of simple oxides on GaN. A change of insulator within one group's values was 0.63 eV off, against 1.03 eV for predicting no change, but among the metal oxides alone it was hardly better than predicting no change. Barriers for electrons failed the same check (1.6 eV off, no better than no change), and oxynitrides, the interface's own dipole and the other properties are unchecked.", "properties": {"barrier for holes": {"bar": "missed, with an error in a change of 0.63 eV, where 0.5 was allowed and predicting no change gives 1.03", "least_change_taken_as_resolved": "0.65 eV"}}, "failed": {"barrier for electrons": "an error in a change of 1.63 eV, against a bar of 0.50 and 1.60 for predicting no change"}}, "known_limit": "Against 12 measured cases on GaN and SiC, ten of this method's conduction edges were within about 0.8 eV, as often high as low. MgO's was about 3 eV too low, and that of an oxide of Al and Ti 1.5 eV too high. So a change in the barrier for electrons between insulators was no better than predicting none.", "caveats": ["By our own rule, a cell is partly crystallised if its cations' strongest Bragg peak is over half a perfect crystal's. Glassy ones have 0.15 to 0.4 of it, and some lie between.", "The hybrid's gaps of these glasses can miss those of real films by about 2 eV either way. Silica's is 9.9 eV against a measured 8.9 (Afanas'ev and Stesmans, 2000), and MgO's barriers on GaN are 2.3 eV for holes and 0.1 for electrons, against a measured 1.2 and 2.8 (Supardan and colleagues, 2019)."], "why_null": "On GaN, this method put the conduction edge about 3 eV too low for MgO, and 1.5 eV too high for an oxide of Al and Ti, so it gives no barrier for electrons for insulators like those.", "quench_ps": 13.8, "partly_crystallised": false, "strongest_bragg_peak_of_the_cations": 0.193, "barriers_ev": {"electrons": null, "holes": 1.558}, "r2scan_gap_at_one_k_point_ev": 2.745, "largest_force_left_ev_angstrom": 0.097, "structure_from_learned_potential": {"lattice_angstrom": [[9.228, 5.328, 0.0], [-9.228, 5.328, 0.0], [0.0, 0.0, 45.579]], "sites_fractional": [["Si", 0.9922, 0.4967, 0.6015], ["Si", 0.1661, 0.839, 0.6013], ["Si", 0.9981, 0.0018, 0.5983], ["Si", 0.1558, 0.3306, 0.6019], ["Si", 0.3287, 0.6663, 0.6038], ["Si", 0.33, 0.1698, 0.6019], ["Si", 0.4958, 0.4951, 0.6022], ["Si", 0.6683, 0.838, 0.602], ["Si", 0.5016, 0.001, 0.6021], ["Si", 0.6676, 0.3369, 0.6006], ["Si", 0.8337, 0.6665, 0.6003], ["Si", 0.8263, 0.1618, 0.5986], ["C", 0.1625, 0.6669, 0.5895], ["C", 0.3349, 0.0031, 0.5884], ["C", 0.1654, 0.1699, 0.5866], ["C", 0.3292, 0.4994, 0.5894], ["C", 0.4971, 0.832, 0.5886], ["C", 0.4983, 0.3324, 0.5877], ["C", 0.6638, 0.6665, 0.5895], ["C", 0.8312, 0.9987, 0.5857], ["C", 0.662, 0.1671, 0.587], ["C", 0.8319, 0.5008, 0.586], ["C", 0.999, 0.8335, 0.5867], ["C", 0.9932, 0.3326, 0.587], ["Si", 0.1659, 0.6668, 0.5467], ["Si", 0.3341, 0.0009, 0.5463], ["Si", 0.167, 0.1679, 0.5457], ["Si", 0.3327, 0.5, 0.5469], ["Si", 0.4991, 0.8327, 0.5466], ["Si", 0.4994, 0.3328, 0.5461], ["Si", 0.6658, 0.6666, 0.5466], ["Si", 0.8329, 0.9995, 0.5451], ["Si", 0.6652, 0.1666, 0.5457], ["Si", 0.8334, 0.5, 0.5454], ["Si", 1.0, 0.8329, 0.5455], ["Si", 0.999, 0.3334, 0.5457], ["C", 0.1667, 0.5, 0.5323], ["C", 0.3333, 0.8333, 0.5323], ["C", 0.1667, 1.0, 0.5323], ["C", 0.3333, 0.3333, 0.5323], ["C", 0.5, 0.6667, 0.5323], ["C", 0.5, 0.1667, 0.5323], ["C", 0.6667, 0.5, 0.5323], ["C", 0.8333, 0.8333, 0.5323], ["C", 0.6667, 1.0, 0.5323], ["C", 0.8333, 0.3333, 0.5323], ["C", 0.0, 0.6667, 0.5323], ["C", 0.0, 0.1667, 0.5323], ["Si", 0.1667, 0.5, 0.4908], ["Si", 0.3333, 0.8333, 0.4908], ["Si", 0.1667, 1.0, 0.4908], ["Si", 0.3333, 0.3333, 0.4908], ["Si", 0.5, 0.6667, 0.4908], ["Si", 0.5, 0.1667, 0.4908], ["Si", 0.6667, 0.5, 0.4908], ["Si", 0.8333, 0.8333, 0.4908], ["Si", 0.6667, 1.0, 0.4908], ["Si", 0.8333, 0.3333, 0.4908], ["Si", 0.0, 0.6667, 0.4908], ["Si", 0.0, 0.1667, 0.4908], ["C", 0.1667, 0.6667, 0.4769], ["C", 0.3333, 0.0, 0.4769], ["C", 0.1667, 0.1667, 0.4769], ["C", 0.3333, 0.5, 0.4769], ["C", 0.5, 0.8333, 0.4769], ["C", 0.5, 0.3333, 0.4769], ["C", 0.6667, 0.6667, 0.4769], ["C", 0.8333, 0.0, 0.4769], ["C", 0.6667, 0.1667, 0.4769], ["C", 0.8333, 0.5, 0.4769], ["C", 0.0, 0.8333, 0.4769], ["C", 0.0, 0.3333, 0.4769], ["Si", 0.1667, 0.6667, 0.4355], ["Si", 0.3333, 0.0, 0.4355], ["Si", 0.1667, 0.1667, 0.4355], ["Si", 0.3333, 0.5, 0.4355], ["Si", 0.5, 0.8333, 0.4355], ["Si", 0.5, 0.3333, 0.4355], ["Si", 0.6667, 0.6667, 0.4355], ["Si", 0.8333, 0.0, 0.4355], ["Si", 0.6667, 0.1667, 0.4355], ["Si", 0.8333, 0.5, 0.4355], ["Si", 0.0, 0.8333, 0.4355], ["Si", 0.0, 0.3333, 0.4355], ["C", 1.0, 0.5, 0.4218], ["C", 0.1667, 0.8333, 0.4218], ["C", 0.0, 0.0, 0.4218], ["C", 0.1667, 0.3333, 0.4218], ["C", 0.3333, 0.6667, 0.4218], ["C", 0.3333, 0.1667, 0.4218], ["C", 0.5, 0.5, 0.4218], ["C", 0.6667, 0.8333, 0.4218], ["C", 0.5, 1.0, 0.4218], ["C", 0.6667, 0.3333, 0.4218], ["C", 0.8333, 0.6667, 0.4218], ["C", 0.8333, 0.1667, 0.4218], ["Si", 1.0, 0.5, 0.3803], ["Si", 0.1667, 0.8333, 0.3803], ["Si", 0.0, 0.0, 0.3803], ["Si", 0.1667, 0.3333, 0.3803], ["Si", 0.3333, 0.6667, 0.3803], ["Si", 0.3333, 0.1667, 0.3803], ["Si", 0.5, 0.5, 0.3803], ["Si", 0.6667, 0.8333, 0.3803], ["Si", 0.5, 1.0, 0.3803], ["Si", 0.6667, 0.3333, 0.3803], ["Si", 0.8333, 0.6667, 0.3803], ["Si", 0.8333, 0.1667, 0.3803], ["C", 0.1667, 0.6667, 0.3664], ["C", 0.3333, 0.0, 0.3664], ["C", 0.1667, 0.1667, 0.3664], ["C", 0.3333, 0.5, 0.3664], ["C", 0.5, 0.8333, 0.3664], ["C", 0.5, 0.3333, 0.3664], ["C", 0.6667, 0.6667, 0.3664], ["C", 0.8333, 0.0, 0.3664], ["C", 0.6667, 0.1667, 0.3664], ["C", 0.8333, 0.5, 0.3664], ["C", 0.0, 0.8333, 0.3664], ["C", 0.0, 0.3333, 0.3664], ["H", 0.1667, 0.6667, 0.343], ["H", 0.3333, 0.0, 0.343], ["H", 0.1667, 0.1667, 0.343], ["H", 0.3333, 0.5, 0.343], ["H", 0.5, 0.8333, 0.343], ["H", 0.5, 0.3333, 0.343], ["H", 0.6667, 0.6667, 0.343], ["H", 0.8333, 0.0, 0.343], ["H", 0.6667, 0.1667, 0.343], ["H", 0.8333, 0.5, 0.343], ["H", 0.0, 0.8333, 0.343], ["H", 0.0, 0.3333, 0.343], ["Si", 0.9995, 0.506, 0.998], ["Si", 0.1653, 0.8363, 0.9989], ["Si", 0.0011, 0.0051, 0.0039], ["Si", 0.1678, 0.3366, 0.9973], ["Si", 0.3307, 0.665, 0.9973], ["Si", 0.3375, 0.1734, 0.0019], ["Si", 0.4999, 0.5046, 0.0012], ["Si", 0.6675, 0.8447, 0.9989], ["Si", 0.5003, 0.0035, 0.9997], ["Si", 0.6694, 0.3401, 0.0014], ["Si", 0.8392, 0.6796, 0.9999], ["Si", 0.8391, 0.1718, 0.9992], ["C", 0.1674, 0.6707, 0.0124], ["C", 0.3333, 0.0033, 0.0132], ["C", 0.1701, 0.1731, 0.0138], ["C", 0.3321, 0.5017, 0.0133], ["C", 0.4975, 0.835, 0.0127], ["C", 0.5024, 0.3381, 0.0152], ["C", 0.6692, 0.675, 0.0126], ["C", 0.8337, 0.0048, 0.0148], ["C", 0.6697, 0.1712, 0.0129], ["C", 0.835, 0.5083, 0.013], ["C", 0.0031, 0.8381, 0.015], ["C", 0.0031, 0.3397, 0.0124], ["Si", 0.1671, 0.6672, 0.0544], ["Si", 0.333, 1.0, 0.0552], ["Si", 0.1677, 0.1687, 0.0556], ["Si", 0.3323, 0.5002, 0.0548], ["Si", 0.4991, 0.8331, 0.0546], ["Si", 0.5003, 0.334, 0.0561], ["Si", 0.6673, 0.6685, 0.0549], ["Si", 0.8327, 0.0006, 0.0557], ["Si", 0.6674, 0.1673, 0.055], ["Si", 0.8339, 0.5017, 0.0551], ["Si", 0.0004, 0.8332, 0.056], ["Si", 0.001, 0.3349, 0.0544], ["C", 0.1667, 0.5, 0.0689], ["C", 0.3333, 0.8333, 0.0689], ["C", 0.1667, 1.0, 0.0689], ["C", 0.3333, 0.3333, 0.0689], ["C", 0.5, 0.6667, 0.0689], ["C", 0.5, 0.1667, 0.0689], ["C", 0.6667, 0.5, 0.0689], ["C", 0.8333, 0.8333, 0.0689], ["C", 0.6667, 1.0, 0.0689], ["C", 0.8333, 0.3333, 0.0689], ["C", 0.0, 0.6667, 0.0689], ["C", 0.0, 0.1667, 0.0689], ["Si", 0.1667, 0.5, 0.1105], ["Si", 0.3333, 0.8333, 0.1105], ["Si", 0.1667, 1.0, 0.1105], ["Si", 0.3333, 0.3333, 0.1105], ["Si", 0.5, 0.6667, 0.1105], ["Si", 0.5, 0.1667, 0.1105], ["Si", 0.6667, 0.5, 0.1105], ["Si", 0.8333, 0.8333, 0.1105], ["Si", 0.6667, 1.0, 0.1105], ["Si", 0.8333, 0.3333, 0.1105], ["Si", 0.0, 0.6667, 0.1105], ["Si", 0.0, 0.1667, 0.1105], ["C", 0.1667, 0.6667, 0.1243], ["C", 0.3333, 0.0, 0.1243], ["C", 0.1667, 0.1667, 0.1243], ["C", 0.3333, 0.5, 0.1243], ["C", 0.5, 0.8333, 0.1243], ["C", 0.5, 0.3333, 0.1243], ["C", 0.6667, 0.6667, 0.1243], ["C", 0.8333, 0.0, 0.1243], ["C", 0.6667, 0.1667, 0.1243], ["C", 0.8333, 0.5, 0.1243], ["C", 0.0, 0.8333, 0.1243], ["C", 0.0, 0.3333, 0.1243], ["Si", 0.1667, 0.6667, 0.1657], ["Si", 0.3333, 0.0, 0.1657], ["Si", 0.1667, 0.1667, 0.1657], ["Si", 0.3333, 0.5, 0.1657], ["Si", 0.5, 0.8333, 0.1657], ["Si", 0.5, 0.3333, 0.1657], ["Si", 0.6667, 0.6667, 0.1657], ["Si", 0.8333, 0.0, 0.1657], ["Si", 0.6667, 0.1667, 0.1657], ["Si", 0.8333, 0.5, 0.1657], ["Si", 0.0, 0.8333, 0.1657], ["Si", 0.0, 0.3333, 0.1657], ["C", 1.0, 0.5, 0.1794], ["C", 0.1667, 0.8333, 0.1794], ["C", 0.0, 0.0, 0.1794], ["C", 0.1667, 0.3333, 0.1794], ["C", 0.3333, 0.6667, 0.1794], ["C", 0.3333, 0.1667, 0.1794], ["C", 0.5, 0.5, 0.1794], ["C", 0.6667, 0.8333, 0.1794], ["C", 0.5, 1.0, 0.1794], ["C", 0.6667, 0.3333, 0.1794], ["C", 0.8333, 0.6667, 0.1794], ["C", 0.8333, 0.1667, 0.1794], ["Si", 1.0, 0.5, 0.221], ["Si", 0.1667, 0.8333, 0.221], ["Si", 0.0, 0.0, 0.221], ["Si", 0.1667, 0.3333, 0.221], ["Si", 0.3333, 0.6667, 0.221], ["Si", 0.3333, 0.1667, 0.221], ["Si", 0.5, 0.5, 0.221], ["Si", 0.6667, 0.8333, 0.221], ["Si", 0.5, 1.0, 0.221], ["Si", 0.6667, 0.3333, 0.221], ["Si", 0.8333, 0.6667, 0.221], ["Si", 0.8333, 0.1667, 0.221], ["C", 0.1667, 0.6667, 0.2348], ["C", 0.3333, 0.0, 0.2348], ["C", 0.1667, 0.1667, 0.2348], ["C", 0.3333, 0.5, 0.2348], ["C", 0.5, 0.8333, 0.2348], ["C", 0.5, 0.3333, 0.2348], ["C", 0.6667, 0.6667, 0.2348], ["C", 0.8333, 0.0, 0.2348], ["C", 0.6667, 0.1667, 0.2348], ["C", 0.8333, 0.5, 0.2348], ["C", 0.0, 0.8333, 0.2348], ["C", 0.0, 0.3333, 0.2348], ["H", 0.1667, 0.6667, 0.2583], ["H", 0.3333, 0.0, 0.2583], ["H", 0.1667, 0.1667, 0.2583], ["H", 0.3333, 0.5, 0.2583], ["H", 0.5, 0.8333, 0.2583], ["H", 0.5, 0.3333, 0.2583], ["H", 0.6667, 0.6667, 0.2583], ["H", 0.8333, 0.0, 0.2583], ["H", 0.6667, 0.1667, 0.2583], ["H", 0.8333, 0.5, 0.2583], ["H", 0.0, 0.8333, 0.2583], ["H", 0.0, 0.3333, 0.2583], ["N", 0.2023, 0.8935, 0.8097], ["O", 0.9083, 0.3313, 0.7393], ["Mg", 0.1713, 0.6099, 0.7168], ["O", 0.3466, 0.3778, 0.8337], ["Mg", 0.5873, 0.7861, 0.8837], ["Mg", 0.8555, 0.4433, 0.928], ["Si", 0.7237, 0.1503, 0.8876], ["O", 0.8454, 0.1602, 0.9638], ["O", 0.951, 0.1252, 0.7234], ["O", 0.4071, 0.4829, 0.7805], ["Mg", 0.7594, 0.5808, 0.7193], ["Mg", 0.1532, 0.8036, 0.7682], ["N", 0.1128, 0.5954, 0.7605], ["Mg", 0.9978, 0.148, 0.9399], ["Si", 0.034, 0.2984, 0.7255], ["O", 0.3127, 0.7542, 0.9052], ["Mg", 0.7737, 0.5803, 0.8003], ["Si", 0.1844, 0.8067, 0.842], ["N", 0.5825, 0.3919, 0.8032], ["Mg", 0.1612, 0.6521, 0.9371], ["O", 0.6699, 0.9442, 0.8306], ["Si", 0.1477, 0.0075, 0.6512], ["Mg", 0.6418, 0.2816, 0.7742], ["N", 0.7788, 0.2551, 0.8568], ["Si", 0.2317, 0.3202, 0.863], ["Si", 0.5181, 0.9392, 0.7656], ["O", 0.8698, 0.3705, 0.7938], ["N", 0.0373, 0.9579, 0.9157], ["O", 0.5094, 0.3504, 0.9172], ["Mg", 0.9815, 0.3335, 0.8846], ["Mg", 0.9372, 0.9374, 0.7155], ["O", 0.0038, 0.0022, 0.9678], ["Si", 0.6103, 0.5054, 0.8996], ["O", 0.0108, 0.0018, 0.6338], ["O", 0.7505, 0.1044, 0.6835], ["Si", 0.0163, 0.8744, 0.9486], ["O", 0.5577, 0.9108, 0.7325], ["Si", 0.163, 0.994, 0.8884], ["Mg", 0.9394, 0.0178, 0.8743], ["O", 0.314, 0.6406, 0.9617], ["Si", 0.4094, 0.3256, 0.661], ["O", 0.126, 0.3305, 0.6369], ["Mg", 0.535, 0.5744, 0.8367], ["O", 0.1792, 0.8741, 0.6375], ["Mg", 0.2509, 0.4853, 0.663], ["O", 0.521, 0.3099, 0.6833], ["O", 0.4412, 0.6739, 0.8543], ["O", 0.1658, 0.3222, 0.9611], ["N", 0.6698, 0.725, 0.7245], ["O", 0.8427, 0.6508, 0.636], ["N", 0.5799, 0.9778, 0.8951], ["O", 0.6693, 0.857, 0.963], ["O", 0.1767, 0.353, 0.7459], ["O", 0.685, 0.8684, 0.6374], ["O", 0.3587, 0.8912, 0.8547], ["Si", 0.41, 0.3493, 0.8009], ["Mg", 0.1277, 0.035, 0.8261], ["Mg", 0.7191, 0.1359, 0.8175], ["N", 0.1035, 0.9211, 0.7407], ["Si", 0.5446, 0.7714, 0.712], ["O", 0.3676, 0.1931, 0.9644], ["Si", 0.8271, 0.5061, 0.6522], ["O", 0.6572, 0.3503, 0.9648], ["Mg", 0.7273, 0.1298, 0.7259], ["O", 0.7272, 0.2401, 0.9166], ["O", 0.3766, 0.6318, 0.7184], ["O", 0.3858, 0.2682, 0.7336], ["O", 0.8531, 0.5569, 0.8371], ["O", 0.6698, 0.0849, 0.7735], ["O", 0.5188, 0.9944, 0.6392], ["Mg", 0.3391, 0.0131, 0.9451], ["O", 0.366, 0.0432, 0.7038], ["O", 0.7805, 0.5671, 0.9079], ["Mg", 0.2001, 0.139, 0.753], ["N", 0.292, 0.1668, 0.7939], ["N", 0.1523, 0.8451, 0.9603], ["O", 0.1526, 0.6412, 0.8397], ["O", 0.314, 0.6649, 0.64], ["Mg", 0.8759, 0.6853, 0.8697], ["Si", 0.3561, 0.0463, 0.7983], ["Si", 0.9376, 0.4652, 0.7633], ["N", 0.0883, 0.8492, 0.8652], ["Si", 0.4727, 0.2113, 0.7134], ["O", 0.3841, 0.9757, 0.7662], ["N", 0.5014, 0.4938, 0.9637], ["O", 0.2799, 0.4182, 0.8934], ["Si", 0.3996, 0.9108, 0.8899], ["N", 0.1744, 0.1388, 0.8685], ["O", 0.8597, 0.7241, 0.9625], ["Mg", 0.4618, 0.8224, 0.8274], ["O", 0.6125, 0.2333, 0.7312], ["O", 0.5914, 0.4755, 0.8654], ["O", 0.1069, 0.3607, 0.8518], ["Si", 0.5106, 0.3487, 0.9526], ["O", 0.7726, 0.8165, 0.8649], ["O", 0.9886, 0.5158, 0.9628], ["Mg", 0.3298, 0.4849, 0.9367], ["N", 0.309, 0.1678, 0.6403], ["Mg", 0.9644, 0.4575, 0.8328], ["Mg", 0.6672, 0.6886, 0.9476], ["Si", 0.7711, 0.8682, 0.829], ["O", 0.461, 0.7844, 0.7831], ["O", 0.5371, 0.8435, 0.6802], ["O", 0.5103, 0.1047, 0.8142], ["Si", 0.6633, 0.9906, 0.6567], ["O", 0.2014, 0.7815, 0.698], ["O", 0.4856, 0.4661, 0.638], ["O", 0.8233, 0.527, 0.7574], ["O", 0.6885, 0.3622, 0.6365], ["Mg", 0.9404, 0.2769, 0.6616], ["O", 0.0809, 0.403, 0.6954], ["O", 0.8036, 0.1399, 0.6338], ["Si", 0.1868, 0.9243, 0.7084], ["O", 0.5703, 0.6298, 0.9101], ["N", 0.7043, 0.7227, 0.8074], ["O", 0.324, 0.011, 0.9018], ["Mg", 0.5903, 0.691, 0.7713], ["O", 0.3257, 0.3789, 0.6827], ["O", 0.4973, 0.0082, 0.9638], ["N", 0.0948, 0.9723, 0.6852], ["O", 0.8314, 0.5224, 0.6865], ["O", 0.0481, 0.5083, 0.9052], ["O", 0.8766, 0.13, 0.8983], ["Mg", 0.3658, 0.4348, 0.7236], ["Mg", 0.6662, 0.045, 0.9411], ["Mg", 0.2423, 0.5868, 0.8747], ["O", 0.9355, 0.0039, 0.8273], ["Mg", 0.665, 0.3663, 0.8433], ["O", 0.9634, 0.4814, 0.6386], ["Mg", 0.3448, 0.8409, 0.6643], ["Mg", 0.2637, 0.5428, 0.7724]]}, "structure_after_r2scan": {"lattice_angstrom": [[9.228, 5.328, 0.0], [-9.228, 5.328, 0.0], [0.0, 0.0, 45.579]], "sites_fractional": [["Si", 0.9941, 0.4952, 0.6014], ["Si", 0.1674, 0.8358, 0.601], ["Si", 0.0006, 0.9999, 0.599], ["Si", 0.1584, 0.3299, 0.6023], ["Si", 0.33, 0.6628, 0.6037], ["Si", 0.3327, 0.1672, 0.6014], ["Si", 0.4968, 0.4923, 0.6027], ["Si", 0.67, 0.8353, 0.6016], ["Si", 0.5031, 0.9979, 0.6023], ["Si", 0.6694, 0.3351, 0.6006], ["Si", 0.8349, 0.6645, 0.6007], ["Si", 0.8278, 0.1599, 0.5991], ["C", 0.1641, 0.6649, 0.5893], ["C", 0.3363, 0.0003, 0.5882], ["C", 0.167, 0.1684, 0.5869], ["C", 0.3313, 0.4972, 0.5893], ["C", 0.4986, 0.8298, 0.5885], ["C", 0.5003, 0.3311, 0.5876], ["C", 0.6648, 0.6638, 0.5896], ["C", 0.8338, 0.9975, 0.5859], ["C", 0.6634, 0.1653, 0.5873], ["C", 0.8334, 0.4994, 0.586], ["C", 0.9997, 0.8315, 0.5869], ["C", 0.9949, 0.3306, 0.5872], ["Si", 0.166, 0.6663, 0.5467], ["Si", 0.3345, 0.0003, 0.5464], ["Si", 0.167, 0.1677, 0.5459], ["Si", 0.3331, 0.4995, 0.547], ["Si", 0.4993, 0.8323, 0.5467], ["Si", 0.4997, 0.3326, 0.5461], ["Si", 0.6659, 0.666, 0.5468], ["Si", 0.8336, 0.9995, 0.5453], ["Si", 0.6653, 0.1663, 0.5459], ["Si", 0.8336, 0.4998, 0.5455], ["Si", 0.9999, 0.8325, 0.5458], ["Si", 0.999, 0.3329, 0.546], ["C", 0.1667, 0.5, 0.5323], ["C", 0.3333, 0.8333, 0.5323], ["C", 0.1667, 1.0, 0.5323], ["C", 0.3333, 0.3333, 0.5323], ["C", 0.5, 0.6667, 0.5323], ["C", 0.5, 0.1667, 0.5323], ["C", 0.6667, 0.5, 0.5323], ["C", 0.8333, 0.8333, 0.5323], ["C", 0.6667, 1.0, 0.5323], ["C", 0.8333, 0.3333, 0.5323], ["C", 0.0, 0.6667, 0.5323], ["C", 0.0, 0.1667, 0.5323], ["Si", 0.1667, 0.5, 0.4908], ["Si", 0.3333, 0.8333, 0.4908], ["Si", 0.1667, 1.0, 0.4908], ["Si", 0.3333, 0.3333, 0.4908], ["Si", 0.5, 0.6667, 0.4908], ["Si", 0.5, 0.1667, 0.4908], ["Si", 0.6667, 0.5, 0.4908], ["Si", 0.8333, 0.8333, 0.4908], ["Si", 0.6667, 1.0, 0.4908], ["Si", 0.8333, 0.3333, 0.4908], ["Si", 0.0, 0.6667, 0.4908], ["Si", 0.0, 0.1667, 0.4908], ["C", 0.1667, 0.6667, 0.4769], ["C", 0.3333, 0.0, 0.4769], ["C", 0.1667, 0.1667, 0.4769], ["C", 0.3333, 0.5, 0.4769], ["C", 0.5, 0.8333, 0.4769], ["C", 0.5, 0.3333, 0.4769], ["C", 0.6667, 0.6667, 0.4769], ["C", 0.8333, 0.0, 0.4769], ["C", 0.6667, 0.1667, 0.4769], ["C", 0.8333, 0.5, 0.4769], ["C", 0.0, 0.8333, 0.4769], ["C", 0.0, 0.3333, 0.4769], ["Si", 0.1667, 0.6667, 0.4355], ["Si", 0.3333, 0.0, 0.4355], ["Si", 0.1667, 0.1667, 0.4355], ["Si", 0.3333, 0.5, 0.4355], ["Si", 0.5, 0.8333, 0.4355], ["Si", 0.5, 0.3333, 0.4355], ["Si", 0.6667, 0.6667, 0.4355], ["Si", 0.8333, 0.0, 0.4355], ["Si", 0.6667, 0.1667, 0.4355], ["Si", 0.8333, 0.5, 0.4355], ["Si", 0.0, 0.8333, 0.4355], ["Si", 0.0, 0.3333, 0.4355], ["C", 1.0, 0.5, 0.4218], ["C", 0.1667, 0.8333, 0.4218], ["C", 0.0, 0.0, 0.4218], ["C", 0.1667, 0.3333, 0.4218], ["C", 0.3333, 0.6667, 0.4218], ["C", 0.3333, 0.1667, 0.4218], ["C", 0.5, 0.5, 0.4218], ["C", 0.6667, 0.8333, 0.4218], ["C", 0.5, 1.0, 0.4218], ["C", 0.6667, 0.3333, 0.4218], ["C", 0.8333, 0.6667, 0.4218], ["C", 0.8333, 0.1667, 0.4218], ["Si", 1.0, 0.5, 0.3803], ["Si", 0.1667, 0.8333, 0.3803], ["Si", 0.0, 0.0, 0.3803], ["Si", 0.1667, 0.3333, 0.3803], ["Si", 0.3333, 0.6667, 0.3803], ["Si", 0.3333, 0.1667, 0.3803], ["Si", 0.5, 0.5, 0.3803], ["Si", 0.6667, 0.8333, 0.3803], ["Si", 0.5, 1.0, 0.3803], ["Si", 0.6667, 0.3333, 0.3803], ["Si", 0.8333, 0.6667, 0.3803], ["Si", 0.8333, 0.1667, 0.3803], ["C", 0.1667, 0.6667, 0.3664], ["C", 0.3333, 0.0, 0.3664], ["C", 0.1667, 0.1667, 0.3664], ["C", 0.3333, 0.5, 0.3664], ["C", 0.5, 0.8333, 0.3664], ["C", 0.5, 0.3333, 0.3664], ["C", 0.6667, 0.6667, 0.3664], ["C", 0.8333, 0.0, 0.3664], ["C", 0.6667, 0.1667, 0.3664], ["C", 0.8333, 0.5, 0.3664], ["C", 0.0, 0.8333, 0.3664], ["C", 0.0, 0.3333, 0.3664], ["H", 0.1667, 0.6667, 0.343], ["H", 0.3333, 0.0, 0.343], ["H", 0.1667, 0.1667, 0.343], ["H", 0.3333, 0.5, 0.343], ["H", 0.5, 0.8333, 0.343], ["H", 0.5, 0.3333, 0.343], ["H", 0.6667, 0.6667, 0.343], ["H", 0.8333, 0.0, 0.343], ["H", 0.6667, 0.1667, 0.343], ["H", 0.8333, 0.5, 0.343], ["H", 0.0, 0.8333, 0.343], ["H", 0.0, 0.3333, 0.343], ["Si", 0.9995, 0.5024, 0.9983], ["Si", 0.1653, 0.8325, 0.9991], ["Si", 0.0004, 0.001, 0.003], ["Si", 0.1658, 0.3325, 0.9981], ["Si", 0.3303, 0.6614, 0.9978], ["Si", 0.3371, 0.17, 0.0017], ["Si", 0.498, 0.4994, 0.001], ["Si", 0.6668, 0.8412, 0.9992], ["Si", 0.5, 0.0004, 0.9998], ["Si", 0.6691, 0.3363, 0.0016], ["Si", 0.8389, 0.6754, 0.0001], ["Si", 0.8376, 0.1684, 0.9995], ["C", 0.1673, 0.6675, 0.0127], ["C", 0.3331, 0.0007, 0.0133], ["C", 0.169, 0.1688, 0.0137], ["C", 0.3316, 0.4984, 0.0135], ["C", 0.4972, 0.8323, 0.0129], ["C", 0.5017, 0.3347, 0.0153], ["C", 0.6679, 0.6708, 0.0124], ["C", 0.8341, 0.0019, 0.0146], ["C", 0.6689, 0.1681, 0.0132], ["C", 0.8347, 0.505, 0.0132], ["C", 0.0024, 0.8353, 0.015], ["C", 0.0017, 0.3363, 0.0128], ["Si", 0.167, 0.6667, 0.0544], ["Si", 0.333, 0.9995, 0.0551], ["Si", 0.1674, 0.1677, 0.0554], ["Si", 0.3323, 0.4996, 0.0549], ["Si", 0.499, 0.8326, 0.0546], ["Si", 0.5001, 0.3334, 0.056], ["Si", 0.667, 0.6677, 0.0548], ["Si", 0.8329, 0.0001, 0.0555], ["Si", 0.6673, 0.1667, 0.055], ["Si", 0.8339, 0.5013, 0.055], ["Si", 0.0004, 0.833, 0.0558], ["Si", 0.0007, 0.3342, 0.0545], ["C", 0.1667, 0.5, 0.0689], ["C", 0.3333, 0.8333, 0.0689], ["C", 0.1667, 1.0, 0.0689], ["C", 0.3333, 0.3333, 0.0689], ["C", 0.5, 0.6667, 0.0689], ["C", 0.5, 0.1667, 0.0689], ["C", 0.6667, 0.5, 0.0689], ["C", 0.8333, 0.8333, 0.0689], ["C", 0.6667, 1.0, 0.0689], ["C", 0.8333, 0.3333, 0.0689], ["C", 0.0, 0.6667, 0.0689], ["C", 0.0, 0.1667, 0.0689], ["Si", 0.1667, 0.5, 0.1105], ["Si", 0.3333, 0.8333, 0.1105], ["Si", 0.1667, 1.0, 0.1105], ["Si", 0.3333, 0.3333, 0.1105], ["Si", 0.5, 0.6667, 0.1105], ["Si", 0.5, 0.1667, 0.1105], ["Si", 0.6667, 0.5, 0.1105], ["Si", 0.8333, 0.8333, 0.1105], ["Si", 0.6667, 1.0, 0.1105], ["Si", 0.8333, 0.3333, 0.1105], ["Si", 0.0, 0.6667, 0.1105], ["Si", 0.0, 0.1667, 0.1105], ["C", 0.1667, 0.6667, 0.1243], ["C", 0.3333, 0.0, 0.1243], ["C", 0.1667, 0.1667, 0.1243], ["C", 0.3333, 0.5, 0.1243], ["C", 0.5, 0.8333, 0.1243], ["C", 0.5, 0.3333, 0.1243], ["C", 0.6667, 0.6667, 0.1243], ["C", 0.8333, 0.0, 0.1243], ["C", 0.6667, 0.1667, 0.1243], ["C", 0.8333, 0.5, 0.1243], ["C", 0.0, 0.8333, 0.1243], ["C", 0.0, 0.3333, 0.1243], ["Si", 0.1667, 0.6667, 0.1657], ["Si", 0.3333, 0.0, 0.1657], ["Si", 0.1667, 0.1667, 0.1657], ["Si", 0.3333, 0.5, 0.1657], ["Si", 0.5, 0.8333, 0.1657], ["Si", 0.5, 0.3333, 0.1657], ["Si", 0.6667, 0.6667, 0.1657], ["Si", 0.8333, 0.0, 0.1657], ["Si", 0.6667, 0.1667, 0.1657], ["Si", 0.8333, 0.5, 0.1657], ["Si", 0.0, 0.8333, 0.1657], ["Si", 0.0, 0.3333, 0.1657], ["C", 1.0, 0.5, 0.1794], ["C", 0.1667, 0.8333, 0.1794], ["C", 0.0, 0.0, 0.1794], ["C", 0.1667, 0.3333, 0.1794], ["C", 0.3333, 0.6667, 0.1794], ["C", 0.3333, 0.1667, 0.1794], ["C", 0.5, 0.5, 0.1794], ["C", 0.6667, 0.8333, 0.1794], ["C", 0.5, 1.0, 0.1794], ["C", 0.6667, 0.3333, 0.1794], ["C", 0.8333, 0.6667, 0.1794], ["C", 0.8333, 0.1667, 0.1794], ["Si", 1.0, 0.5, 0.221], ["Si", 0.1667, 0.8333, 0.221], ["Si", 0.0, 0.0, 0.221], ["Si", 0.1667, 0.3333, 0.221], ["Si", 0.3333, 0.6667, 0.221], ["Si", 0.3333, 0.1667, 0.221], ["Si", 0.5, 0.5, 0.221], ["Si", 0.6667, 0.8333, 0.221], ["Si", 0.5, 1.0, 0.221], ["Si", 0.6667, 0.3333, 0.221], ["Si", 0.8333, 0.6667, 0.221], ["Si", 0.8333, 0.1667, 0.221], ["C", 0.1667, 0.6667, 0.2348], ["C", 0.3333, 0.0, 0.2348], ["C", 0.1667, 0.1667, 0.2348], ["C", 0.3333, 0.5, 0.2348], ["C", 0.5, 0.8333, 0.2348], ["C", 0.5, 0.3333, 0.2348], ["C", 0.6667, 0.6667, 0.2348], ["C", 0.8333, 0.0, 0.2348], ["C", 0.6667, 0.1667, 0.2348], ["C", 0.8333, 0.5, 0.2348], ["C", 0.0, 0.8333, 0.2348], ["C", 0.0, 0.3333, 0.2348], ["H", 0.1667, 0.6667, 0.2583], ["H", 0.3333, 0.0, 0.2583], ["H", 0.1667, 0.1667, 0.2583], ["H", 0.3333, 0.5, 0.2583], ["H", 0.5, 0.8333, 0.2583], ["H", 0.5, 0.3333, 0.2583], ["H", 0.6667, 0.6667, 0.2583], ["H", 0.8333, 0.0, 0.2583], ["H", 0.6667, 0.1667, 0.2583], ["H", 0.8333, 0.5, 0.2583], ["H", 0.0, 0.8333, 0.2583], ["H", 0.0, 0.3333, 0.2583], ["N", 0.214, 0.8776, 0.8099], ["O", 0.9108, 0.3128, 0.7401], ["Mg", 0.1504, 0.5907, 0.7151], ["O", 0.3607, 0.3546, 0.8376], ["Mg", 0.6023, 0.7738, 0.8828], ["Mg", 0.863, 0.4235, 0.9285], ["Si", 0.7291, 0.1336, 0.8876], ["O", 0.8422, 0.1559, 0.9641], ["O", 0.9498, 0.1101, 0.7238], ["O", 0.3948, 0.4603, 0.7854], ["Mg", 0.7266, 0.5319, 0.7187], ["Mg", 0.1584, 0.7905, 0.768], ["N", 0.1086, 0.5776, 0.7607], ["Mg", 0.9954, 0.1478, 0.9409], ["Si", 0.0371, 0.2836, 0.7255], ["O", 0.3165, 0.735, 0.9046], ["Mg", 0.782, 0.5692, 0.7997], ["Si", 0.1955, 0.7883, 0.8417], ["N", 0.5883, 0.3861, 0.8045], ["Mg", 0.1631, 0.6417, 0.9369], ["O", 0.6747, 0.9263, 0.8305], ["Si", 0.1573, 0.0047, 0.6509], ["Mg", 0.6393, 0.2722, 0.7751], ["N", 0.7879, 0.2379, 0.8567], ["Si", 0.2395, 0.2985, 0.8649], ["Si", 0.5176, 0.9094, 0.7652], ["O", 0.8687, 0.3466, 0.7939], ["N", 0.0385, 0.9336, 0.9147], ["O", 0.5214, 0.3445, 0.9171], ["Mg", 0.9877, 0.3157, 0.8836], ["Mg", 0.9715, 0.9466, 0.7156], ["O", 0.0031, 0.9948, 0.9666], ["Si", 0.6321, 0.4983, 0.9001], ["O", 0.0182, 0.9998, 0.6345], ["O", 0.7509, 0.0894, 0.6842], ["Si", 0.0157, 0.8629, 0.9484], ["O", 0.5441, 0.8712, 0.732], ["Si", 0.1666, 0.9706, 0.8882], ["Mg", 0.9468, 0.0018, 0.8746], ["O", 0.3144, 0.6345, 0.9623], ["Si", 0.4135, 0.3169, 0.6609], ["O", 0.1331, 0.3321, 0.6374], ["Mg", 0.5492, 0.5569, 0.8367], ["O", 0.1814, 0.8681, 0.6372], ["Mg", 0.2624, 0.4843, 0.6654], ["O", 0.5286, 0.3058, 0.6839], ["O", 0.4518, 0.6523, 0.855], ["O", 0.1617, 0.3158, 0.9621], ["N", 0.5994, 0.6419, 0.7248], ["O", 0.8442, 0.648, 0.6364], ["N", 0.5866, 0.9603, 0.8952], ["O", 0.6678, 0.8518, 0.9633], ["O", 0.1834, 0.3385, 0.7451], ["O", 0.689, 0.8637, 0.6369], ["O", 0.3708, 0.8755, 0.8543], ["Si", 0.4124, 0.331, 0.8035], ["Mg", 0.1352, 0.0164, 0.8261], ["Mg", 0.7282, 0.1188, 0.8159], ["N", 0.1195, 0.9206, 0.7413], ["Si", 0.5193, 0.7352, 0.7097], ["O", 0.3677, 0.1877, 0.9641], ["Si", 0.8303, 0.5028, 0.652], ["O", 0.6569, 0.3439, 0.9652], ["Mg", 0.7308, 0.1094, 0.727], ["O", 0.7285, 0.2228, 0.9164], ["O", 0.3454, 0.6073, 0.7076], ["O", 0.4027, 0.2655, 0.7345], ["O", 0.8684, 0.5441, 0.8353], ["O", 0.6745, 0.049, 0.7719], ["O", 0.5197, 0.9869, 0.6395], ["Mg", 0.3384, 0.0056, 0.9449], ["O", 0.3796, 0.0356, 0.7043], ["O", 0.8002, 0.552, 0.9081], ["Mg", 0.2165, 0.1405, 0.754], ["N", 0.3006, 0.1509, 0.7947], ["N", 0.1531, 0.8384, 0.961], ["O", 0.1674, 0.6235, 0.839], ["O", 0.3159, 0.658, 0.6395], ["Mg", 0.8833, 0.6667, 0.8687], ["Si", 0.3653, 0.0301, 0.7977], ["Si", 0.9343, 0.4443, 0.7635], ["N", 0.0975, 0.8262, 0.8652], ["Si", 0.483, 0.2034, 0.7137], ["O", 0.3895, 0.9545, 0.766], ["N", 0.4977, 0.4853, 0.9634], ["O", 0.2848, 0.3962, 0.8953], ["Si", 0.4066, 0.8924, 0.8898], ["N", 0.1786, 0.1164, 0.869], ["O", 0.8579, 0.7167, 0.9629], ["Mg", 0.4672, 0.7945, 0.8275], ["O", 0.622, 0.2228, 0.7315], ["O", 0.6191, 0.4722, 0.8658], ["O", 0.1199, 0.3437, 0.8523], ["Si", 0.5121, 0.3428, 0.9523], ["O", 0.7847, 0.8027, 0.8634], ["O", 0.9909, 0.51, 0.9631], ["Mg", 0.3207, 0.4711, 0.9378], ["N", 0.3179, 0.1625, 0.6398], ["Mg", 0.975, 0.4416, 0.8319], ["Mg", 0.6639, 0.6821, 0.9487], ["Si", 0.7805, 0.8554, 0.8277], ["O", 0.4538, 0.7555, 0.7835], ["O", 0.5401, 0.8303, 0.6794], ["O", 0.5265, 0.1018, 0.8112], ["Si", 0.6638, 0.9808, 0.6569], ["O", 0.2041, 0.7742, 0.6982], ["O", 0.4856, 0.4608, 0.6386], ["O", 0.815, 0.4994, 0.7573], ["O", 0.6902, 0.3605, 0.6364], ["Mg", 0.9464, 0.2675, 0.6617], ["O", 0.073, 0.3835, 0.6955], ["O", 0.8046, 0.1364, 0.6343], ["Si", 0.2009, 0.9209, 0.7088], ["O", 0.5962, 0.6257, 0.9097], ["N", 0.7114, 0.7099, 0.8061], ["O", 0.3298, 0.9918, 0.9017], ["Mg", 0.577, 0.6549, 0.7721], ["O", 0.3202, 0.3558, 0.6828], ["O", 0.4968, 0.0029, 0.964], ["N", 0.116, 0.9766, 0.6854], ["O", 0.8353, 0.5149, 0.6866], ["O", 0.0583, 0.484, 0.9066], ["O", 0.8826, 0.1141, 0.899], ["Mg", 0.3829, 0.4344, 0.7219], ["Mg", 0.6634, 0.0297, 0.9415], ["Mg", 0.2533, 0.5657, 0.8748], ["O", 0.9448, 0.9918, 0.8261], ["Mg", 0.6787, 0.3531, 0.8429], ["O", 0.9659, 0.48, 0.6384], ["Mg", 0.347, 0.8277, 0.6645], ["Mg", 0.2525, 0.5169, 0.7748]]}, "definitions": "The barrier for holes is the channel's valence edge less the insulator's, and that for electrons is the insulator's conduction edge less the channel's. By our own rule, the glass's valence edge passes over one filled level for every 20 anions, which in oxides usually puts it 0.2 to 0.7 eV under the highest, and with nitrogen can put it further. Its conduction edge passes over up to as many empty levels that are spread over fewer than ten atoms.", "run_times": ["r²SCAN and HSE06 on the channel's crystal (8 atoms): 8 s on 16 vCPUs (Intel Xeon).", "melt, quench and vibrations of the glass with PET-MAD, 6 runs (125 atoms): 2,626 to 3,524 s each on 4 vCPUs (AMD EPYC).", "r²SCAN relaxation of the glass in the DFT code, 6 runs (125 atoms): 134 to 455 s each on 16 vCPUs (AMD EPYC, Intel Xeon).", "levels of the glass in the DFT code, once with HSE06 and twice with dielectric-dependent PBE0, 6 runs (125 atoms): 234 to 472 s each on 16 vCPUs (AMD EPYC, Intel Xeon).", "melt and quench of the insulator on the channel with PET-MAD, 10 runs (299 atoms): 787 to 2,146 s each on 16 vCPUs (AMD EPYC, Intel Xeon).", "r²SCAN relaxation of the stack in the DFT code, 10 runs (395 atoms): 208 to 486 s each on 16 vCPUs (Intel Xeon)."]}